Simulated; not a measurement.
{"formula": "YAg(SO4)2", "space_group": "P2_1/m", "property": "band gap under pressure", "method": {"name": "r²SCAN, from cells of slightly less and more volume with the shape and atoms relaxed, at 0 K", "program": "dft", "known_error": "In our tests of r²SCAN on nine mostly stiff crystals without moments, the gap's dE/d ln V was on average 1.0 eV from the measured one and its dE/dP 7 meV per GPa, though a soft crystal's error per GPa can be many times that."}, "notes": ["The remaining notes are on the crystal's structure and ground state.", "r²SCAN puts Cu's and Ag's filled d levels too high, so such a compound's gap is typically 0.8 to 1.5 eV too narrow, and can close."], "caution": "Some of these results are doubtful; see the notes after them.", "values": {"gap_slope_with_pressure_meV_per_GPa": 15.2, "gap_slope_with_log_volume_eV": -0.6, "least_direct_gap_slope_with_log_volume_eV": null, "hydrostatic_bulk_modulus_GPa": 39.4}, "structure": {"cell": {"a": 4.712, "b": 6.862, "c": 9.926, "beta": 95.3}, "sites": [["Ag", "2e", 0.1595, 0.25, 0.36], ["Y", "2e", 0.1576, 0.25, 0.8305], ["S", "2e", 0.631, 0.25, 0.0721], ["S", "2e", 0.6834, 0.25, 0.6061], ["O", "2e", 0.3157, 0.25, 0.0612], ["O", "2e", 0.3839, 0.25, 0.6395], ["O", "2e", 0.6911, 0.25, 0.4602], ["O", "2e", 0.7108, 0.25, 0.9291], ["O", "4f", 0.1623, 0.5803, 0.3263], ["O", "4f", 0.2547, 0.5759, 0.8562]], "relaxed_in": "r²SCAN", "starting_structure": "a guess, made by putting other elements into another crystal's structure, and relaxing or resizing it with learned potentials"}, "ground_state": {"method": "r²SCAN", "program": "dft", "energy_above_hull_meV_per_atom": 0, "band_gap_eV": 3.63, "magnetic_order": "none"}, "notes_on_the_results": {"notes": ["With 2% less and more volume (steps of 0.02 in ln V), and the shape and atoms relaxed, the pressure changes by +0.86 and −0.72 GPa, which is a bulk modulus of 39.4 GPa. Each 1% of volume changes a by 0.24%, b by −0.02% and c by 0.80%, and the angles too.", "The r²SCAN gap changes by +13 meV when squeezed and by −11 meV when stretched, so dE/d ln V is −0.60 eV and dE/dP is 15.2 meV per GPa.", "The least direct gap changes by +42 meV when squeezed and by −52 meV when stretched. Those make no single slope. The squeezed side alone gives a dE/d ln V of −2.11 eV and the stretched side −2.62, and neither counts as a result.", "A slope of under 1 eV in the volume is within the method's error, so even its sign is unsure."]}, "run_times": {"this_property": ["r²SCAN relaxation in a fixed cell, 9 runs (24 atoms, 120 k-points): from 31 s (6 steps) to 81 s (8 steps) on 16 vCPUs (Intel Xeon), summing to 8.2 min.", "r²SCAN single point with band energies, 3 runs (24 atoms, 30 k-points, bands at 47 k-points): 13 to 24 s each on 16 vCPUs (Intel Xeon), summing to 54 s.", "Together these used 2.4 vCPU-hours."]}}